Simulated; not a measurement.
{"title": "Pd dissolved in NiSi", "series": ["Guests in NiSi, between the sites", "Guests in NiSi, on the Ni site", "Guests in NiSi, on the Si site", "Pd in silicides, between the sites", "Pd in silicides, on a metal's site", "Pd in silicides, on a non-metal's site"], "method": "Plane-wave PAW DFT in our DFT code, in a neutral periodic cell of the ideal crystal, of fixed size, at 0 K, with no zero-point energy or spin–orbit coupling. The learned potential PET-MAD-S 1.6 proposed starting structures, and gives none of the values. r²SCAN relaxed them with quicker settings: a 2×2×2 k-mesh, a smearing of 0.2 eV, coarser grids, larger cores for a host's late metals, and plane waves that fade out around 390 eV. r²SCAN's energies are single points at those structures, on a 6×6×6 mesh (interpolated from a coarser one) with that cutoff at 510 eV and a search for lower electronic and magnetic states, and are extrapolated from a smearing of 0.1 eV to none. PBEsol, RPBE and optB86b-vdW gave single points on the coarse mesh, with spin only where r²SCAN has moments and with those structures stretched to each one's own lattice, and take r²SCAN's correction for the mesh.", "definitions": "A solution energy is that of putting one guest atom in the crystal, and is positive where that costs energy. The guest comes from face-centred cubic Pd. A removed host atom goes to a reservoir at either of two limits. Each is where the host meets that pure element (face-centred cubic Ni; diamond-cubic Si) or, if that comes first, where the other element's vacancies cost nothing. Each method has its own limits, which are named as in r²SCAN. These are outer bounds, which ignore antisites, the host's other compounds and any that the guest would form. A relaxation volume is by how much the defect would swell the crystal at a fixed shape (which the bulk modulus also assumes), from the cell's pressure. The strain energy is roughly what that swelling would take off the solution energy, and hasn't been taken off. A route's highest saddle includes the making of any vacancy, and so is its activation energy in equilibrium, along its easiest direction. Routes and sites that aren't listed aren't compared, and may be lower.", "known_errors": "These solution energies haven't been checked against measurements. Interstitials' barriers in compounds haven't been checked against measurements. In compounds, activation energies were on average 51% off the measured ones, and 9 of 10 were too high. That misses our mark for the values. In tests, a final mesh 1.6 times as dense moved 9 solution energies by 0.03 eV on average (0.9% of their size, and 0.06 eV at most). Cells of twice the size moved 15 solution energies by 0.05 eV on average (1.4% of their size, and 0.19 eV at most). VASP in our DFT code's place moved 9 solution energies by 0.01 eV on average (0.3% of their size, and 0.03 eV at most).", "doubts": ["Some of these results are doubtful; see the notes after them."], "host": {"name": "NiSi", "structure": "MnP type", "space_group": "Pnma (62)", "r²SCAN lattice constants, Å": [5.113, 3.343, 5.57], "r²SCAN bulk modulus, GPa": 182, "supercell": "96 sites, at least 11.14 Å from their images", "formation energy, eV per atom": {"r²SCAN": -0.47, "PBEsol": -0.59, "RPBE": -0.46, "optB86b-vdW": -0.49}, "r²SCAN mean Bader charges, e": {"Ni": -0.53, "Si": 0.53}, "r²SCAN chemical potentials, in eV from the pure elements'": {"Ni-rich": {"Ni": 0.0, "Si": -0.95}, "Si-rich": {"Ni": -0.95, "Si": 0.0}}}, "sites": {"on the Ni site": {"solution energy, eV": {"against pure Ni": {"r²SCAN": 0.23, "PBEsol": 0.22, "RPBE": 0.18, "optB86b-vdW": 0.22}, "Ni-rich": {"r²SCAN": 0.23, "PBEsol": 0.22, "RPBE": 0.18, "optB86b-vdW": 0.22}, "Si-rich": {"r²SCAN": -0.71, "PBEsol": -0.96, "RPBE": -0.74, "optB86b-vdW": -0.76}}, "agreement": "r²SCAN, PBEsol, RPBE and optB86b-vdW put its value against pure Ni from 0.18 to 0.23 eV, a spread of 22% of r²SCAN's value.", "in r²SCAN": {"guest's nearest atoms' distances, Å": {"Si": [2.35, 2.39, 2.4, 2.47, 2.47, 2.48], "Ni": [2.66, 2.68, 2.72, 2.72]}, "guest's Bader charge, e": -0.93, "guest's Bader volume, Å³": 16.4, "guest's moment, μB": 0.0, "relaxation volume, Å³": 6.2, "those distances in the perfect crystal, Å": {"Si": [2.26, 2.31, 2.31, 2.36, 2.39, 2.39], "Ni": [2.65, 2.65, 2.69, 2.69]}, "guest's distance from the site, Å": 0.01, "largest move of a host atom, Å": 0.11, "strain energy of the fixed cell, eV": 0.02, "atoms around the guest (x y z from it, Å)": "Si 1.74 0.00 1.59; Si 0.98 1.73 -1.33; Si 0.98 -1.74 -1.33; Si -1.67 -1.71 0.62; Si -1.67 1.72 0.62; Si -0.94 0.00 -2.30; Ni 2.57 0.00 -0.69; Ni -2.59 0.00 -0.69; Ni 0.06 1.69 2.13; Ni 0.06 -1.70 2.13; Ni -0.02 -3.34 -0.01; Ni -0.02 3.34 -0.01; Si -0.89 0.00 3.37"}}, "on the Si site": {"solution energy, eV": {"against pure Si": {"r²SCAN": 1.18, "PBEsol": 1.41, "RPBE": 1.02, "optB86b-vdW": 1.12}, "Ni-rich": {"r²SCAN": 0.23, "PBEsol": 0.23, "RPBE": 0.1, "optB86b-vdW": 0.14}, "Si-rich": {"r²SCAN": 1.18, "PBEsol": 1.41, "RPBE": 1.02, "optB86b-vdW": 1.12}}, "agreement": "r²SCAN, PBEsol, RPBE and optB86b-vdW put its value against pure Si from 1.02 to 1.41 eV, a spread of 33% of r²SCAN's value.", "in r²SCAN": {"guest's nearest atoms' distances, Å": {"Ni": [2.49, 2.49, 2.51, 2.57, 2.57, 2.58], "Si": [2.5, 2.5, 2.97, 3.01, 3.22, 3.23]}, "guest's Bader charge, e": -0.4, "guest's Bader volume, Å³": 15.7, "guest's moment, μB": 0.0, "relaxation volume, Å³": 3.4, "those distances in the perfect crystal, Å": {"Ni": [2.26, 2.31, 2.31, 2.36, 2.39, 2.39], "Si": [2.65, 2.65]}, "guest's distance from the site, Å": 0.13, "largest move of a host atom, Å": 0.27, "strain energy of the fixed cell, eV": 0.01, "atoms around the guest (x y z from it, Å)": "Ni 1.02 -1.87 -1.30; Ni 1.02 1.87 -1.30; Si 1.68 -1.58 0.96; Si 1.68 1.59 0.96; Ni -1.82 0.01 1.73; Ni -1.74 -1.82 -0.49; Ni -1.74 1.82 -0.49; Ni 0.85 0.00 2.43; Si 2.44 0.00 -1.69; Si -2.53 0.00 -1.63; Si -0.77 -1.69 -2.63; Si -0.77 1.70 -2.63; Si -0.05 -3.31 0.12; Si -0.06 3.31 0.12; Ni 0.82 0.01 -3.26; Si -0.77 -1.64 2.90; Si -0.77 1.65 2.90"}}, "added, as an interstitial": {"solution energy, eV": {"r²SCAN": 0.79, "PBEsol": 0.77, "RPBE": 0.68, "optB86b-vdW": 0.73}, "agreement": "r²SCAN, PBEsol, RPBE and optB86b-vdW put it from 0.68 to 0.79 eV, a spread of 14% of r²SCAN's value.", "in r²SCAN": {"form": "The guest is on a site of Ni, 0.06 Å from its centre. An atom of Ni (2.5 Å from the guest) lies off the sites, 2.11 Å from an atom of Si.", "guest's nearest atoms' distances, Å": {"Si": [2.34, 2.45, 2.45, 2.52, 2.52, 2.68], "Ni": [2.54, 2.69, 2.69, 2.71, 2.72]}, "guest's Bader charge, e": -0.7, "guest's Bader volume, Å³": 15.9, "guest's moment, μB": 0.0, "relaxation volume, Å³": 18.7, "atoms around the guest (x y z from it, Å)": "Si 1.74 0.00 1.58; Si -1.66 -1.71 0.56; Si -1.66 1.71 0.56; Si 1.01 1.90 -1.31; Si 1.01 -1.90 -1.31; Ni 1.04 0.00 -2.32; Si -1.12 0.00 -2.44; Ni 0.06 1.71 2.08; Ni 0.06 -1.71 2.08; Ni -2.60 0.00 -0.73; Ni 2.65 0.00 -0.62; Ni -0.04 -3.38 -0.02; Ni -0.04 3.39 -0.02; Si -0.90 0.00 3.30", "strain energy of the fixed cell, eV": 0.17}}}, "compared": {"Ni-rich": {"lowest of these sites": {"r²SCAN": "Si site", "PBEsol": "Ni site", "RPBE": "Si site", "optB86b-vdW": "Si site"}, "each route's highest saddle over the guest on its lowest site, eV": {"as an interstitial": {"r²SCAN": 3.14, "PBEsol": 3.15, "RPBE": 2.91, "optB86b-vdW": 3.09}, "by Si vacancies": {"r²SCAN": 1.99, "PBEsol": 2.17, "RPBE": 1.79, "optB86b-vdW": 2.05}}, "lowest of these routes": {"r²SCAN": "by Si vacancies", "PBEsol": "by Si vacancies", "RPBE": "by Si vacancies", "optB86b-vdW": "by Si vacancies"}}, "Si-rich": {"lowest of these sites": {"r²SCAN": "Ni site", "PBEsol": "Ni site", "RPBE": "Ni site", "optB86b-vdW": "Ni site"}, "each route's highest saddle over the guest on its lowest site, eV": {"as an interstitial": {"r²SCAN": 4.09, "PBEsol": 4.33, "RPBE": 3.75, "optB86b-vdW": 3.99}, "by Si vacancies": {"r²SCAN": 4.82, "PBEsol": 5.71, "RPBE": 4.48, "optB86b-vdW": 4.91}}, "lowest of these routes": {"r²SCAN": "as an interstitial", "PBEsol": "as an interstitial", "RPBE": "as an interstitial", "optB86b-vdW": "as an interstitial"}}}, "notes_on_the_results": {"doubts": ["In r²SCAN the guest and a vacancy on the Si sites still repel by 0.24 eV when 4.6 Å apart. If that comes from the cell's size, that site's solution, binding and activation energies are off by up to as much.", "The route by Si vacancies has doubts, which its own record lists."]}, "run_times": ["r²SCAN relaxation of the perfect supercell, in our DFT code (96 atoms): 26 s on 16 vCPUs (AMD EPYC).", "r²SCAN single points at the full cutoff, on the fine mesh with a search for lower electronic states, and on the coarse mesh, in our DFT code, 10 runs (96 to 97 atoms): 803 to 4,170 s each on 16 vCPUs (AMD EPYC, Intel Xeon).", "single points in PBEsol, RPBE, optB86b-vdW, in our DFT code, 4 runs (96 to 97 atoms): 66 to 1,633 s each on 8 vCPUs (AMD EPYC, Intel Xeon).", "relaxations of a reference crystal or molecule in each functional, in our DFT code, 8 runs (1 to 8 atoms): 6 to 66 s each on 8 vCPUs (AMD EPYC, Intel Xeon).", "a search for single sites' forms with the learned potential PET-MAD-S 1.6, which only proposes structures, 2 runs (96 atoms): 48 to 94 s each on 4 vCPUs (AMD EPYC, Intel Xeon).", "r²SCAN relaxations of one site, in our DFT code, 2 runs (96 atoms): 30 to 55 s each on 8 vCPUs (AMD EPYC).", "a search for forms and paths with the learned potential PET-MAD-S 1.6, which only proposes structures, 2 runs (97 atoms): 1,603 to 2,446 s each on 8 vCPUs (AMD EPYC).", "a stretch of the search for the lowest path, which is many r²SCAN relaxations and elastic bands, in our DFT code (97 atoms): 2,041 s on 16 vCPUs (AMD EPYC)."]}